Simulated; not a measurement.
{"formula": "Ti2Zn3", "space_group": "I4/mmm", "property": "orbital make-up of the electronic states", "method": {"name": "r²SCAN, with Löwdin's projections of the states", "program": "our DFT code", "known_error": "In our tests on 61 crystals, our DFT code and VASP agreed within 0.05 eV on a centre and 1 point on a share nine times in ten, but another choice of orbitals often changes a share by 10 to 60% of itself, and typically moves a centre by 0.1 eV, or by 0.3 for an early metal's d and 0.7 for a metal's p."}, "notes": ["Our DFT code projects the states on free atoms' orbitals, made orthogonal by Löwdin's method, and our own script averages over energy, so counts and shares are approximate.", "A shell's centre is the mean energy of the middle 80% of its filled states, over all its element's atoms, and its marks are the means around their 10% and 90% points. Its count includes its share of the bonds, so a formally empty shell has one too.", "In our tests against measurement (in arXiv:1505.05245 and arXiv:2007.11150), r²SCAN put the d states of Zn and Cd 1.6 to 3.2 eV too high.", "Energies are from the Fermi level, and states are counted down to −17 eV. A shell may have gaps between its marks, so its centre is a mean and needn't be a level. Weight in a distant band can pull a mark far out, and the centre too.", "Densities of states are of both spins, and are converged to about 5%, except beside narrow peaks and in dips. Those at the Fermi level are averaged over about 0.1 eV, so beside a steep edge they take in its tail.", "The rest of the states lies in shells that aren't named, such as most elements' outer s, or in no orbital, as between the atoms. Most metals' empty p shells aren't projected on, so their neighbours' counts and shares take in part of that weight.", "The remaining notes are on the crystal's structure and ground state.", "r²SCAN can give a metal moments that are too large, or that the real one lacks, and can choose the wrong order."], "structure": {"cell": {"a": 2.821, "c": 18.893}, "sites": [["Ti", "4e", 0, 0, 0.3977], ["Zn", "2a", 0, 0, 0], ["Zn", "4e", 0, 0, 0.2045]], "relaxed_in": "r²SCAN", "starting_structure": "a calculated one from the Alexandria database"}, "values": {"filled_shells": {"Ti 3d": {"electrons_per_atom": 3.2, "centre_eV": -1.54, "lower_mark_eV": -4.2, "upper_mark_eV": -0.4}, "Zn 3d": {"electrons_per_atom": 9.9, "centre_eV": -7.44, "lower_mark_eV": -8.1, "upper_mark_eV": -7.0}}, "states_at_the_fermi_level_per_eV_per_atom": 0.37, "mean_states_per_eV_per_atom_in_ranges_from_the_fermi_level": {"−1.5 to 0 eV": 0.67, "−0.3 to 0 eV": 0.41, "0 to 0.3 eV": 0.36, "0 to 1.5 eV": 0.62}, "shares_at_the_fermi_level_percent": {"Ti 3d": 76, "Zn 3d": 2, "the rest": 22}, "states_at_the_fermi_level_per_eV_per_atom_of_its_element": {"Ti 3d": 0.7, "Zn 3d": 0.011}}, "ground_state": {"method": "r²SCAN", "program": "our DFT code", "energy_above_hull_meV_per_atom": 34, "magnetic_order": "antiferromagnetic"}, "notes_on_the_results": {"notes": ["Within 1.5 eV of the Fermi level the density of states, per eV and atom and averaged over about 0.1 eV, is highest (0.88) at −0.95 eV. It stays above half of that from −1.98 to −0.23 eV, which reaches beyond those 1.5 eV. Within 1.5 eV of the Fermi level it is lowest (0.36) at +0.20 eV."]}, "run_times": {"this_property": ["Our DFT code, r²SCAN single point with density of states (10 atoms, 507 k-points, 2,116-point k-mesh for the density of states, spin-polarised): 44 s on 16 vCPUs (AMD EPYC)."]}}